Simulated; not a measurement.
{"formula": "Ca2CdN2", "space_group": "I4/mmm", "property": "spin–orbit splittings at the band edges", "method": {"name": "r²SCAN with spin–orbit coupling", "program": "dft", "known_error": "In our tests on 11 semiconductors with no atom heavier than tellurium, r²SCAN's split-off energies were typically 5% under the measured ones (in Carrier and Wei, arXiv:cond-mat/0403409), while its gaps are usually too narrow, and its spin splittings have had only one test against measurement (Sakano et al., arXiv:1205.3005)."}, "notes": ["The bands, and so the gap, were made self-consistent with spin–orbit coupling, with no atom moved.", "The crystal has an inversion, which with time reversal keeps every level twofold, so no band's spins are split.", "Coordinates of k are in the reciprocal axes of the conventional cell."], "caution": "The crystal's structure or ground state is in some doubt; see the notes after the results.", "values": {"r²SCAN_gap_without_the_coupling_eV": 0.32, "r²SCAN_gap_with_the_coupling_eV": 0.3, "valence_top_at": "zone-boundary point k = (0, 0, 1)", "conduction_bottom_at": "near k = (0.51, 0, 0)", "valence_spin_splitting_meV": 0, "valence_spin_splitting_coefficient_α_eV_Å": 0, "conduction_spin_splitting_meV": 0, "conduction_spin_splitting_coefficient_α_eV_Å": 0}, "structure": {"cell": {"a": 3.571, "c": 13.432}, "sites": [["Ca", "4e", 0, 0, 0.3305], ["Cd", "2a", 0, 0, 0], ["N", "4e", 0, 0, 0.1528]], "relaxed_in": "r²SCAN", "starting_structure": "a calculated one from the Materials Project"}, "ground_state": {"method": "r²SCAN", "program": "dft", "energy_above_hull_meV_per_atom": 4, "magnetic_order": "none"}, "notes_on_the_results": {"notes": ["Without the coupling, neither edge is a threefold level that lies clear of the other bands, so no split-off energy is given.", "The remaining notes are on the crystal's structure and ground state.", "In r²SCAN, a gap as narrow as this crystal's is often half the real one, or less."]}, "run_times": {"this_property": ["r²SCAN+SOC single point with band energies (5 atoms, 243 k-points, with a search for the band edges over many further k-points): 5 s on 16 vCPUs (AMD EPYC)."]}}